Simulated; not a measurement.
{"formula": "GaZrSe", "space_group": "I4/mmm", "property": "Bader charges", "method": {"name": "r²SCAN, with Bader's analysis of the density", "program": "our DFT code", "known_error": "In our tests on over 100 crystals, our DFT code's and VASP's mean charges of an element differed by 0.01 e in the median, and by about 0.3 e at most, in perchlorates, where our DFT code's match a calculation with all the electrons."}, "notes": ["A Bader charge is not an oxidation state: in a salt it's usually smaller, and in an alloy it also counts how the atoms share the space.", "Our own script averages the atoms' charges, and gives any maximum of the density on a bond between two like atoms of a non-metal or metalloid to those atoms.", "Electrons between the atoms, as in an electride, count as an atom's unless the density has a maximum there."], "caution": "The crystal's structure or ground state is in some doubt; see the notes after the results.", "values": {"mean_charges_e": {"Ga": -0.55, "Zr": 1.66, "Se": -1.11}, "mean_basin_volumes_Å3": {"Ga": 19.3, "Zr": 14.3, "Se": 24.0}}, "structure": {"cell": {"a": 3.705, "c": 16.812}, "sites": [["Ga", "4c", 0, 0.5, 0], ["Zr", "4e", 0, 0, 0.1344], ["Se", "4e", 0, 0, 0.3093]], "relaxed_in": "r²SCAN", "starting_structure": "a calculated one from the Alexandria database"}, "ground_state": {"method": "r²SCAN", "program": "our DFT code", "energy_above_hull_meV_per_atom": 48, "magnetic_order": "none"}, "notes_on_the_results": {"notes": ["The remaining notes are on the crystal's structure and ground state.", "Another structure of this formula, one from Alexandria in space group P4/nmm, lies 15 meV per atom below the crystal."]}, "run_times": {"this_property": ["Our DFT code, r²SCAN single point with Bader charges (6 atoms, 800 k-points): 24 s on 4 vCPUs (Intel Xeon)."]}}